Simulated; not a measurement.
{"formula": "PtZr6Cl15", "space_group": "Im-3m", "property": "relaxed structure and formation energy", "method": {"name": "r²SCAN+rVV10", "program": "dft", "known_error": "On compounds with a large volume per atom in our tests, it missed measured formation enthalpies by 0.06 eV per atom and volumes by 1.7% on average. Its competing phases and elements may have used any of our builds. Put on one zero, their energies agreed within 0.13 meV per atom in nine of ten, but about one magnetic run in fifty ended in another state."}, "notes": ["A learned potential took the relaxation's first steps, and DFT finished it. No distortion of lower symmetry was looked for, except any that an order of spins or orbitals brings, so the crystal may be unstable against one.", "The values with spin–orbit coupling rest on a further run, with no atom moved and the spins started along c. All the others leave it out.", "The hull is built from a list of measured and predicted phases of these elements, in the same method. Most of those were relaxed by a learned potential and then loosely by DFT, which in a few left the potential's cell as it was.", "In our tests the cohesive energies of 22 transition metals missed by 0.4 eV per atom on average, and a compound carries its elements' errors in proportion.", "The states at the Fermi level are averaged over about 0.1 eV.", "A label such as Cl1 counts that element's sites, in the structure's order.", "The formation energy is relative to fcc Pt, ω-Zr (lower in r²SCAN+rVV10 than its usual form) and Cl₂ molecules.", "Our list of phases has no other structure of this formula, so none was compared.", "Without a U, r²SCAN+rVV10 can turn an insulating oxide or halide with moments into a metal.", "r²SCAN+rVV10 can give a metal moments that are too large, or that the real one lacks, and can choose the wrong order."], "caution": "Some of these results are doubtful; see the notes after them.", "structure": {"cell": {"a": 10.317}, "sites": [["Pt", "2a", 0, 0, 0], ["Zr", "12e", 0.2503, 0, 0], ["Cl", "6b", 0, 0.5, 0.5], ["Cl", "24h", 0, 0.2484, 0.2484]], "relaxed_in": "r²SCAN+rVV10", "before_relaxation": {"source": "a guess, made by putting other elements into another crystal's structure, and relaxing or resizing it with learned potentials", "space_group": "Im-3m", "cell": {"a": 10.421}, "sites": [["Pt", "2a", 0, 0, 0], ["Zr", "12e", 0.2456, 0, 0], ["Cl", "6b", 0, 0.5, 0.5], ["Cl", "24h", 0, 0.2473, 0.2473]]}}, "values": {"formation_energy_eV_per_atom": -2.029, "energy_above_hull_meV_per_atom": 6, "cohesive_energy_eV_per_atom": 4.83, "band_gap_eV": 0.0, "states_at_fermi_level_per_eV_per_atom": 0.45, "unenhanced_sommerfeld_coefficient_mJ_per_K2_per_mol_of_atoms": 1.07, "density_g_per_cm3": 3.85, "volume_Å3_per_atom": 24.96, "magnetic_order": "ferromagnetic", "kind_of_order_is_decided_in_this_method": false, "net_moment_μB_per_formula_unit": 0.96, "formation_energy_with_spin_orbit_eV_per_atom": -2.03, "band_gap_with_spin_orbit_eV": 0.0, "states_at_fermi_level_with_spin_orbit_per_eV_per_atom": 0.46, "dimensions_of_bonding": 3, "is_polar": false, "nearest_neighbours_Å": {"Zr–Cl": 2.56, "Pt–Zr": 2.58}, "neighbours": {"Pt": "6 Zr at 2.58 Å [octahedron]", "Zr": "5 Cl (4 at 2.56 and 1 at 2.58 Å) and 1 Pt at 2.58 Å", "Cl1": "2 Zr at 2.58 Å (180° apart)", "Cl2": "2 Zr at 2.56 Å (91° apart)"}, "shortest_distances_of_other_pairs_Å": {"Zr–Zr": 3.65}, "lowest_mixture_of_other_formulas": [{"formula": "ZrCl2", "space_group": "R3m", "share_of_atoms": 0.523, "formation_energy_eV_per_atom": -2.04, "structure_is_from": "the Materials Project"}, {"formula": "ZrCl4", "space_group": "P2/c", "share_of_atoms": 0.417, "formation_energy_eV_per_atom": -2.161, "structure_is_from": "the Materials Project"}, {"formula": "ZrPt3", "space_group": "P6_3/mmc", "share_of_atoms": 0.061, "formation_energy_eV_per_atom": -1.118, "structure_is_from": "the Materials Project"}], "energy_above_that_mixture_meV_per_atom": 6}, "notes_on_the_results": {"notes": ["Through its 5 Cl, Zr shares corners with 5 Zr (Zr–Cl–Zr 91 to 180°). That count leaves out Pt.", "The relaxed crystal is itself among the listed phases, one built by analogy with a form of NiZr₆Cl₁₅.", "The magnetic order is undecided, since the lowest states are too close to rank with confidence.", "Its Fermi level lies about 0.1 eV above a gap of about 1.1 eV, with 1 electron between them for every 22 atoms."]}, "run_times": {"relaxation_and_ground_state": ["The learned potential PET-MAD, first guess at the structure, which DFT may not use (22 atoms): 9 s on 4 vCPUs (AMD EPYC).", "r²SCAN+rVV10 single point, 2 runs (22 atoms): 19 s (4×4×4 k-mesh, light settings) and 25 s (3×3×3 k-mesh, spin-polarised) on 4 vCPUs (Intel Xeon).", "r²SCAN+rVV10 single point, 9 runs: from 9 s (22 atoms, 4×4×4 k-mesh, spin-polarised, light settings) to 31 s (44 atoms, 32 k-points, spin-polarised, light settings) on 16 vCPUs, summing to 2.5 min.", "r²SCAN+rVV10 relaxation (22 atoms, 4×4×4 k-mesh, spin-polarised, 6 steps): 34 s on 16 vCPUs (Intel Xeon).", "r²SCAN+rVV10 single point with band energies, 2 runs (22 atoms, 6×6×6 k-mesh, spin-polarised): 23 s (bands at 29 k-points) and 32 s (bands at 2 k-points) on 16 vCPUs (Intel Xeon).", "r²SCAN+rVV10 single point with density of states (22 atoms, 32 k-points, 256-point k-mesh for the density of states, spin-polarised): 13 s on 16 vCPUs (Intel Xeon).", "r²SCAN+rVV10+SOC single point with density of states (22 atoms, 32 k-points, 256-point k-mesh for the density of states): 64 s on 16 vCPUs (Intel Xeon).", "Together these used 87 vCPU-minutes."]}}